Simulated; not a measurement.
{"title": "OH* + H* → H₂O(g), at two neighbouring top atoms (Al–OH and Al–H) on otherwise H-covered AlN(0001)", "sort": "recombinative desorption", "process": "epitaxy on AlN from the vapour, or its doping, pretreatment or contamination", "equation": "OH* + H* → H₂O(g)", "surface": "H-covered AlN(0001): the face that ends in Al. Three top atoms in four bear H, except at the reacting site. The site is two neighbouring top atoms (Al and Al), of which the first bears OH and the second H. In the equation, * marks a group on the surface.", "series": [{"series": "recombinative desorption, as the reaction changes (crystal: AlN; face: (0001); cover of the other sites: H; site: two neighbouring top atoms)", "what_changes": "the reaction", "here": "OH* + H* → H₂O(g), at two neighbouring top atoms (Al–OH and Al–H), with one top atom in four uncovered"}, {"series": "recombinative desorption, as the crystal changes (reaction: OH* + H* → H₂O(g); face: (0001); cover of the other sites: H; site: two neighbouring top atoms)", "what_changes": "the crystal", "here": "AlN, at two neighbouring top atoms (Al–OH and Al–H), with one top atom in four uncovered"}, {"series": "recombinative desorption, as the face changes (reaction: OH* + H* → H₂O(g); crystal: AlN; cover of the other sites: H)", "what_changes": "the face", "here": "(0001), at two neighbouring top atoms (Al–OH and Al–H), with one top atom in four uncovered"}], "method": {"slab": "The slab has 8 atomic layers, and was built at the bulk's r²SCAN+rVV10 lattice constants. Its lowest two layers are held, as is the underside's ending of H on three dangling bonds in four and BF₃ on the fourth. The top's reconstruction and cover were chosen, and weren't tested against others. For this record DFT relaxed all but the 45 held atoms of the slab's 127 (Al₄₈B₃N₄₈H₁₈OF₉), in a periodic cell of 10.75 by 10.75 Å at 120° (1.00 nm²) that is 25 Å high.", "dft": "Plane-wave PAW DFT in our DFT code, with a cutoff of 570 eV (around which the plane waves fade out), a 2×2 mesh of k-points shifted from Γ by 0.5 and 0.5 of a step, Gaussian smearing of 0.02 eV and a dipole correction. Each gas is one molecule in a box, at the same cutoff. Structures were converged on r²SCAN+rVV10's own forces, to 0.03 eV/Å unless a doubt says otherwise, by our optimiser, in which a learned potential only chooses the next point. Each energy is then a single point with a search for lower electronic states, magnetic ones included. The values in HSE06-D3(BJ), rev-vdW-DF2, RPBE and ωB97M-V are such single points on r²SCAN+rVV10's structures, and not those methods' own minima or saddles. RPBE has no dispersion term, so can put a state that dispersion binds, as it does a large adsorbed molecule, far too high.", "search": "Paths were searched with the potential PET-MAD (PET-MAD-S 1.6, learned from r²SCAN without spin), with D3(BJ) added. From 1 choice of reacting atoms it relaxed 98 poses with the bonds half made, tried to climb from 4 of them to saddles, and drove the bonds from 10 other starts, and found 13 paths, repeats included. One of the lowest paths was then tried in DFT. Each saddle has a negative curvature in DFT, and was followed down on both sides. A lower path, or another reaction altogether, may exist.", "zero_point_terms": "They are harmonic, from the vibrations of 10 atoms at and around the reacting bonds, with all the others held. Each is for r²SCAN+rVV10's own states, and needn't suit a method whose value is between others."}, "known_errors": ["This sort of step missed our check against measurements. Against 6 measured barriers to the desorption of H₂ from Si, Ge and diamond, and of HCl and HBr from Ge, with zero-point terms added and the lowest of our mechanisms for each, r²SCAN+rVV10 was off by 0.33 eV on average (15% of their mean size), and too high in 4. On the same structures the error was 0.34 eV (15%) in HSE06-D3(BJ), 0.43 eV (19%) in rev-vdW-DF2, 0.49 eV (21%) in RPBE. Of 8 differences over 0.3 eV between those cases, r²SCAN+rVV10 had the right sign in 8, and was off by 0.63 eV (39%) on average. Most of the references rest on desorption peaks with an assumed prefactor, and are uncertain by about 15%. The largest misses, on diamond, are each for one mechanism. ", "In 94 random steps of this kind, a second search with two to four times the tries found a path more than 0.1 eV lower, or one with no barrier, in 6, where barriers averaged 1.0 eV. Six slower ones hadn't ended, and neither search can find a mechanism that wasn't among its routes.", "On our structures, mostly of non-metals, VASP's single points repeated 133 of r²SCAN+rVV10's barriers to 0.008 eV on average (1% of their mean size), and 159 reaction energies to 0.012 eV (1%). A finer k-mesh moved such values by under 0.01 eV on average (under 1%), and by 0.17 eV at most.", "Energies are electronic ones, extrapolated to no smearing, with no zero-point, thermal or entropy terms and no spin–orbit coupling. They hold for this slab and coverage, and the slab's size wasn't varied for this case."], "doubts": ["Some of these results are doubtful; see the notes after them."], "reacting_bonds": {"site_and_mechanism": "the two groups join and leave", "bonds_to_form": ["O126–H125"], "bonds_to_break": ["Al3–H125"], "bonds_free_to_break_or_stay": ["Al6–O126"]}, "outcome": "One saddle was found on the path. The path's largest rise is from the surface before the step to the products apart.", "values": [{"quantity": "barrier", "definition": "The energy of the saddle less that of the surface before the step. The path itself starts 0.83 eV above the latter, and no barrier between those two was calculated.", "eV": {"r²SCAN+rVV10": 2.63, "HSE06-D3(BJ)": 2.65, "rev-vdW-DF2": 2.44, "RPBE": 2.38, "ωB97M-V": 2.93}, "agreement": "The slab's 4 methods with dispersion span 0.49 eV, or 19% of r²SCAN+rVV10's value.", "zero_point_term_to_add_eV": {"r²SCAN+rVV10": -0.1}}, {"quantity": "reverse barrier", "definition": "The energy of the saddle less that of the path's end.", "eV": {"r²SCAN+rVV10": 0.22, "HSE06-D3(BJ)": 0.18, "rev-vdW-DF2": 0.03, "RPBE": 0.08, "ωB97M-V": 0.0}, "agreement": "The slab's 4 methods with dispersion span 0.22 eV, or 100% of r²SCAN+rVV10's value.", "zero_point_term_to_add_eV": {"r²SCAN+rVV10": -0.16}}, {"quantity": "largest rise", "definition": "Each method's own largest rise from one state to a later one, between the reactants and the products, among the states that it calculated. In r²SCAN+rVV10 it's from the surface before the step to the products apart.", "eV": {"r²SCAN+rVV10": 4.4, "HSE06-D3(BJ)": 4.39, "rev-vdW-DF2": 4.07, "RPBE": 3.53, "ωB97M-V": 4.7}, "agreement": "The slab's 4 methods with dispersion span 0.63 eV, or 14% of r²SCAN+rVV10's value.", "zero_point_term_to_add_eV": {"r²SCAN+rVV10": -0.07}}, {"quantity": "reaction energy", "definition": "The energy of the products apart less that of the surface before the step. It's negative where the step releases energy. The surface after is the lowest of 2 relaxed forms.", "eV": {"r²SCAN+rVV10": 4.4, "HSE06-D3(BJ)": 4.39, "rev-vdW-DF2": 4.07, "RPBE": 3.53, "ωB97M-V": 4.7}, "agreement": "The slab's 4 methods with dispersion agree on the sign, and span 0.63 eV, or 14% of r²SCAN+rVV10's value. RPBE, without dispersion, has the same sign as r²SCAN+rVV10.", "zero_point_term_to_add_eV": {"r²SCAN+rVV10": -0.07}}, {"quantity": "reaction energy before anything leaves", "definition": "The energy of the path's end less that of the surface before the step.", "eV": {"r²SCAN+rVV10": 2.42, "HSE06-D3(BJ)": 2.46, "rev-vdW-DF2": 2.41, "RPBE": 2.3, "ωB97M-V": 2.92}, "agreement": "The slab's 4 methods with dispersion agree on the sign, and span 0.51 eV, or 21% of r²SCAN+rVV10's value. RPBE, without dispersion, has the same sign as r²SCAN+rVV10.", "zero_point_term_to_add_eV": {"r²SCAN+rVV10": 0.06}}, {"quantity": "desorption energy of what leaves", "definition": "The energy of the products apart less that of the path's end. It includes the surface's relaxation afterwards, and no barrier to it was searched for.", "eV": {"r²SCAN+rVV10": 1.99, "HSE06-D3(BJ)": 1.92, "rev-vdW-DF2": 1.67, "RPBE": 1.23, "ωB97M-V": 1.77}, "agreement": "The slab's 4 methods with dispersion agree on the sign, and span 0.32 eV, or 16% of r²SCAN+rVV10's value. RPBE, without dispersion, has the same sign as r²SCAN+rVV10.", "zero_point_term_to_add_eV": {"r²SCAN+rVV10": -0.12}}], "rate_constants": {"about": "log₁₀ of rates in s⁻¹ over one saddle at one site, by harmonic transition-state theory. Each takes its method's energies, and r²SCAN+rVV10's quantum vibrations of the atoms that the zero-point terms cover, with those under 50 cm⁻¹ raised to that. The spread is that of the methods with dispersion. It isn't the whole error, since tunnelling, other paths, anharmonic motion and the other atoms' entropy are left out. None is given where a barrier is too low for the theory, or from a molecule that the method binds by under 3kT. They haven't been checked against measurements, and aren't rates of growth or etching.", "tables": [{"of": "From the surface before the step over the saddle. The products lie above this saddle, so the whole step can be far slower.", "rates": [{"celsius": 1100, "log10_per_second": {"r²SCAN+rVV10": 4.5, "HSE06-D3(BJ)": 4.4, "rev-vdW-DF2": 5.2, "RPBE": 5.4, "ωB97M-V": 3.4}, "spread_in_decades": 1.8}, {"celsius": 1350, "log10_per_second": {"r²SCAN+rVV10": 6.0, "HSE06-D3(BJ)": 5.9, "rev-vdW-DF2": 6.6, "RPBE": 6.8, "ωB97M-V": 5.1}, "spread_in_decades": 1.5}, {"celsius": 1600, "log10_per_second": {"r²SCAN+rVV10": 7.1, "HSE06-D3(BJ)": 7.0, "rev-vdW-DF2": 7.6, "RPBE": 7.8, "ωB97M-V": 6.3}, "spread_in_decades": 1.3}]}]}, "states": {"about": "All of these are r²SCAN+rVV10's, unless a key names another method. An atom's number is its place in the cell, and a bonded neighbour is any atom within about 1.3 times the sum of the covalent radii, which at a saddle can be a mere contact. Energies count from the surface before the step, with any arriving gas far away. An imaginary wavenumber is from DFT's curvature along a direction that the optimiser's model gave, so its size is a lower limit. Stiff vibrations are the harmonic ones above 1300 cm⁻¹, of the atoms around the reacting bonds alone. Atoms' moments are Hirshfeld's. A slab's gap and edges are those of the whole thin slab at its k-points, surface states and underside included, so they aren't the material's own. Those points omit Γ, so they can overstate even the slab's gap, and serve only to compare states. Where a molecule has no bound empty level, its LUMO is a state of its box. The dipole is the whole cell's, and is positive where its positive end is on top.", "in_order": [{"state": "the surface before the step", "is": "a minimum", "energy_eV": 0.0, "lengths_Å": {"O126–H125": 2.62, "Al3–H125": 1.6, "Al6–O126": 1.91}, "stiff_vibrations_per_cm": [1857, 3668], "bonded_neighbours_Å": {"Al3": "H125 1.60, N13 1.91, N15 1.91, N17 1.92", "Al6": "N16 1.86, N17 1.87, N20 1.94, O126 1.91", "H125": "Al3 1.60", "O126": "H127 0.97, Al6 1.91, Al1 1.93"}, "bader_charges_e": {"Al3": 2.45, "Al6": 2.51, "H125": -0.76, "O126": -1.51}, "gap_eV": {"r²SCAN+rVV10": 4.22, "HSE06-D3(BJ)": 5.0}, "band_edges_from_the_vacuum_eV": {"r²SCAN+rVV10": {"highest_filled": -7.7, "lowest_empty": -3.49}, "HSE06-D3(BJ)": {"highest_filled": -8.21, "lowest_empty": -3.21}}, "dipole_e_Å": -0.01}, {"state": "the path's start", "is": "a minimum", "energy_eV": 0.83, "lengths_Å": {"O126–H125": 2.82, "Al3–H125": 1.82, "Al6–O126": 1.72}, "other_bonds_since_the_reactants": "Al1–H125 formed, and Al1–O126 parted"}, {"state": "the saddle", "is": "a saddle", "energy_eV": 2.63, "lengths_Å": {"O126–H125": 1.21, "Al3–H125": 2.34, "Al6–O126": 1.81}, "angles_deg": {"Al3–H125–O126": 127, "Al6–O126–H125": 90}, "imaginary_wavenumber_per_cm": 1238, "stiff_vibrations_per_cm": [1379, 3686], "bonded_neighbours_Å": {"Al3": "N13 1.88, N17 1.91, N15 1.98", "Al6": "O126 1.81, N17 1.87, N16 1.88, N20 1.88", "H125": "O126 1.21", "O126": "H127 0.97, H125 1.21, Al6 1.81"}, "bader_charges_e": {"Al3": 1.98, "Al6": 2.52, "H125": 0.06, "O126": -1.33}, "moments_muB": {"cell": 0.0, "Al3": 0.18, "Al1": -0.17}, "gap_eV": {"r²SCAN+rVV10": 1.81, "HSE06-D3(BJ)": 2.16}, "dipole_e_Å": 0.0, "other_bonds_since_the_reactants": "Al1–O126 parted"}, {"state": "the path's end", "is": "a minimum", "energy_eV": 2.42, "lengths_Å": {"O126–H125": 0.97, "Al3–H125": 3.66, "Al6–O126": 1.87}, "stiff_vibrations_per_cm": [1561, 3057, 3615], "bonded_neighbours_Å": {"Al3": "N13 1.90, N17 1.93, N15 1.97", "Al6": "N17 1.86, N16 1.86, N20 1.89, O126 1.87", "H125": "O126 0.97", "O126": "H125 0.97, H127 1.00, Al6 1.87"}, "bader_charges_e": {"Al3": 1.79, "Al6": 2.52, "H125": 0.64, "O126": -1.36}, "moments_muB": {"cell": 0.0, "Al3": 0.46, "Al1": -0.44}, "gap_eV": {"r²SCAN+rVV10": 1.63, "HSE06-D3(BJ)": 2.03}, "dipole_e_Å": 0.13, "other_bonds_since_the_reactants": "Al1–O126 parted"}, {"state": "the surface after the step", "is": "a minimum", "bonded_neighbours_Å": {"Al3": "N17 1.89, N13 1.90, N15 1.97", "Al6": "N17 1.89, N16 1.90, N20 1.96"}, "bader_charges_e": {"Al3": 1.92, "Al6": 1.93}, "moments_muB": {"cell": 0.0, "Al3": 0.31, "Al6": -0.3}, "gap_eV": {"r²SCAN+rVV10": 1.4, "HSE06-D3(BJ)": 1.79}, "band_edges_from_the_vacuum_eV": {"r²SCAN+rVV10": {"highest_filled": -5.59, "lowest_empty": -4.19}, "HSE06-D3(BJ)": {"highest_filled": -5.7, "lowest_empty": -3.92}}, "dipole_e_Å": -0.17}, {"state": "the leaving gas", "is": "a molecule of H₂O", "lengths_Å": {"O126–H125": 0.96}, "stiff_vibrations_per_cm": [1642, 3810, 3911], "bonded_neighbours_Å": {"H125": "O126 0.96", "O126": "H127 0.96, H125 0.96"}, "bader_charges_e": {"H125": 0.57, "O126": -1.14}, "homo_lumo_gap_eV": {"r²SCAN+rVV10": 7.22, "HSE06-D3(BJ)": 7.97}}]}, "structures": {"about": "Positions in Å of the reacting groups and the atoms that hold them, with the vacuum along +z. The slab is periodic in its plane, so two bonded atoms may be printed a cell apart. The minima and saddles are r²SCAN+rVV10's.", "the path's start": "Al1 3.45 0.11 16.00; Al3 1.08 1.50 16.03; Al6 3.58 3.16 16.14; N13 1.74 -0.08 15.30; N15 -0.80 1.55 15.56; N16 4.47 1.59 15.49; N17 1.81 3.11 15.44; N20 4.52 4.65 15.39; H125 2.37 1.13 17.27; O126 3.38 3.72 17.75; H127 4.09 3.84 18.38", "the saddle": "Al1 3.47 0.10 16.08; Al3 1.08 1.50 16.15; Al6 3.58 3.09 16.04; N13 1.75 -0.07 15.35; N15 -0.81 1.55 15.55; N16 4.49 1.57 15.43; N17 1.81 3.12 15.44; N20 4.48 4.65 15.48; H125 2.80 1.88 17.69; O126 3.43 2.90 17.84; H127 4.23 2.69 18.35", "the path's end": "Al1 3.53 0.05 16.16; Al3 0.99 1.52 16.19; Al6 3.58 3.08 16.02; N13 1.77 -0.04 15.42; N15 -0.85 1.55 15.50; N16 4.50 1.56 15.45; N17 1.81 3.11 15.46; N20 4.47 4.65 15.46; H125 3.75 2.49 18.39; O126 3.87 3.29 17.86; H127 4.77 3.69 18.04"}, "notes_on_the_results": {"doubts": ["As relaxed, the surface differs from the surface as it was built and described: it has gained 1 Al–O bond.", "The search met a form of the surface 0.38 eV below the one that it began from, and energies count from the lower. A state that doesn't share that form may be too high by about as much.", "The path's start lies 0.83 eV above the surface before the step. No path up to it was converged, so a higher saddle may lie there."]}, "run_times": ["relaxations with the learned potential PET-MAD and D3(BJ) (127 atoms): 61 s on 8 vCPUs (AMD EPYC).", "search for the step's paths with the learned potential PET-MAD and D3(BJ) (127 atoms): 1,680 s on 16 vCPUs (AMD EPYC).", "r²SCAN+rVV10 relaxation in our DFT code, with the learned potential PET-MAD choosing the steps, 5 runs (124 to 127 atoms): 50 to 560 s each on 16 vCPUs (AMD EPYC, Intel Xeon).", "r²SCAN+rVV10 single point in our DFT code, with a search for lower electronic states, 9 runs (124 to 127 atoms): 89 to 2,173 s each on 16 vCPUs (AMD EPYC, Intel Xeon).", "r²SCAN+rVV10 search for saddles and their ends in our DFT code, with the learned potential PET-MAD choosing the steps (127 atoms): 4,590 s on 16 vCPUs (Intel Xeon).", "r²SCAN+rVV10 relaxation of a molecule in our DFT code, with the learned potential PET-MAD choosing the steps (3 atoms): 73 s on 8 vCPUs (Intel Xeon).", "r²SCAN+rVV10 single point of a molecule in our DFT code, with a search for lower electronic states (3 atoms): 57 s on 8 vCPUs (Intel Xeon).", "rev-vdW-DF2 single point of a molecule in our DFT code, with a search for lower electronic states (3 atoms): 31 s on 8 vCPUs (AMD EPYC 9755).", "RPBE single point of a molecule in our DFT code, with a search for lower electronic states (3 atoms): 7 s on 8 vCPUs (AMD EPYC 9755).", "HSE06-D3(BJ) single point of a molecule in our DFT code, with a search for lower electronic states (3 atoms): 12 s on 8 vCPUs (AMD EPYC 9755).", "ωB97M-V single point of a molecule in our DFT code, with a search for lower electronic states (3 atoms): 81 s on 8 vCPUs (AMD EPYC 9755).", "rev-vdW-DF2 single point in our DFT code, with a search for lower electronic states (127 atoms): 52 s on 16 vCPUs (AMD EPYC).", "RPBE single point in our DFT code, with a search for lower electronic states (127 atoms): 42 s on 16 vCPUs (AMD EPYC).", "HSE06-D3(BJ) single point in our DFT code, with a search for lower electronic states (127 atoms): 33 s on one H100.", "ωB97M-V single point in our DFT code, with a search for lower electronic states (127 atoms): 54 s on one H100.", "rev-vdW-DF2 single points on 3 structures in our DFT code, with a search for lower electronic states (127 atoms): 824 s on 16 vCPUs (Intel Xeon).", "RPBE single points on 3 structures in our DFT code, with a search for lower electronic states (127 atoms): 442 s on 16 vCPUs (Intel Xeon).", "HSE06-D3(BJ) single points on 3 structures in our DFT code, with a search for lower electronic states (127 atoms): 69 s on one H100.", "ωB97M-V single points on 3 structures in our DFT code, with a search for lower electronic states (127 atoms): 198 s on one H100.", "r²SCAN+rVV10 force constants by finite differences in our DFT code, 4 runs (124 to 127 atoms): 759 to 7,285 s each on 16 vCPUs (AMD EPYC, Intel Xeon).", "r²SCAN+rVV10 force constants by finite differences in our DFT code (3 atoms): 58 s on 8 vCPUs (AMD EPYC 9755)."]}